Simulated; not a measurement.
{"formula": "SrIrO3", "space_group": "C2/c", "property": "a calculation that gave no result", "of": {"calculation": "a calculation of masses in HSE06", "settings": {"carriers": "both"}}, "method": {"name": "a calculation of masses in HSE06, for the crystal as relaxed in r²SCAN", "program": "dft"}, "notes": ["The remaining notes are on the crystal's structure and ground state.", "A real form can lie above another if it is made at high pressure or temperature. DFT can also misrank two forms, as r²SCAN puts rutile above anatase, and hcp Co above bcc.", "Without a U, r²SCAN can turn an insulating oxide or halide with moments into a metal.", "r²SCAN can give a metal moments that are too large, or that the real one lacks, and can choose the wrong order."], "caution": "The crystal's structure or ground state is in some doubt; see the notes after the results.", "structure": {"cell": {"a": 5.611, "b": 9.57, "c": 14.217, "beta": 93.39}, "sites": [["Sr", "4e", 0, 0.0076, 0.25], ["Sr", "8f", 0.0155, 0.3338, 0.6004], ["Ir", "4a", 0, 0, 0], ["Ir", "8f", 0.0209, 0.3359, 0.1538], ["O", "4e", 0, 0.4952, 0.25], ["O", "8f", 0.077, 0.1489, 0.0941], ["O", "8f", 0.1738, 0.0941, 0.9], ["O", "8f", 0.1971, 0.4031, 0.455], ["O", "8f", 0.2311, 0.2643, 0.2645]], "relaxed_in": "r²SCAN", "starting_structure": "a calculated one from the Materials Project"}, "ground_state": {"method": "r²SCAN", "program": "dft", "energy_above_hull_meV_per_atom": 36, "magnetic_order": "ferromagnetic", "kind_of_order_is_decided_in_this_method": false}, "notes_on_the_results": {"notes": ["It was stopped before it finished.", "The remaining notes are on the crystal's structure and ground state.", "The crystal lies 36 meV per atom above another structure of this formula, one built by analogy with a form of CaIrO₃, in space group Cmcm.", "The magnetic order is undecided, since the lowest states are too close to rank with confidence.", "The ground state leaves out spin–orbit coupling, which is strong on Ir, and can change or remove the moments, and with them the order and any gap.", "A further run with spin–orbit coupling ended with markedly other moments than the ground state's, which may or may not be the coupling's doing."]}, "run_times": {"this_calculation": ["HSE06 single point with band energies, 16 runs (30 atoms, 42 k-points, spin-polarised): from 7.3 h (bands at 7 k-points) to 9.2 h (bands at 8 k-points) on 32 vCPUs (AMD EPYC), summing to 134 h."]}}